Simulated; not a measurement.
{"formula": "TiMoRe", "space_group": "Cmcm", "property": "relaxed structure and formation energy", "method": {"name": "r²SCAN", "program": "our DFT code", "known_error": "On alloys and other crystals with few anions or none in our tests, it missed measured formation enthalpies by 0.05 eV per atom and volumes by 1.5% on average. Its competing phases and elements may have used any of our builds. Put on one zero, their energies agreed within 0.13 meV per atom in nine of ten, but about one magnetic run in fifty ended in another state."}, "notes": ["A learned potential took the relaxation's first steps, and DFT finished it. No distortion of lower symmetry was looked for, except any that an order of spins or orbitals brings, so the crystal may be unstable against one.", "The values with spin–orbit coupling rest on a further run, with no atom moved. All the others leave it out. In our tests on six compounds, our DFT code and VASP differed by 0.01 eV per atom on average in the coupling's effect on the formation energy.", "The hull is built from a list of measured and predicted phases of these elements, in the same method. Most of those were relaxed by a learned potential and then loosely by DFT, which in a few left the potential's cell as it was.", "In our tests the cohesive energies of 22 transition metals missed by 0.4 eV per atom on average, and a compound carries its elements' errors in proportion.", "The states at the Fermi level are averaged over about 0.1 eV.", "The formation energy is relative to ω-Ti (lower in r²SCAN than its usual form), bcc Mo and hcp Re.", "Our list of phases has no other structure of this formula, so none was compared."], "values": {"formation_energy_eV_per_atom": -0.369, "energy_above_hull_meV_per_atom": 0, "cohesive_energy_eV_per_atom": 6.32, "band_gap_eV": 0.0, "states_at_fermi_level_per_eV_per_atom": 0.42, "unenhanced_sommerfeld_coefficient_mJ_per_K2_per_mol_of_atoms": 1.0, "density_g_per_cm3": 11.97, "volume_Å3_per_atom": 15.26, "magnetic_order": "none", "formation_energy_with_spin_orbit_eV_per_atom": -0.351, "band_gap_with_spin_orbit_eV": 0.0, "states_at_fermi_level_with_spin_orbit_per_eV_per_atom": 0.43, "dimensions_of_bonding": 3, "is_polar": false, "nearest_neighbours_Å": {"Mo–Re": 2.65, "Ti–Re": 2.69}, "neighbours": {"Ti": "6 Re (4 at 2.69 and 2 at 2.72 Å), 4 Mo (2 at 2.82 and 2 at 3.12 Å) and 4 Ti (2 at 3.06 and 2 at 3.12 Å)", "Mo": "4 Re (2 at 2.65 and 2 at 3.15 Å), 6 Mo (4 at 2.69 and 2 at 3.12 Å) and 4 Ti (2 at 2.82 and 2 at 3.12 Å)", "Re": "4 Mo (2 at 2.65 and 2 at 3.15 Å), 6 Ti (4 at 2.69 and 2 at 2.72 Å) and 4 Re (2 at 3.12 and 2 at 3.18 Å)"}, "lowest_mixture_of_other_formulas": [{"formula": "Ti3Mo2Re3", "space_group": "Immm", "share_of_atoms": 0.849, "formation_energy_eV_per_atom": -0.393, "structure_is_from": "Alexandria"}, {"formula": "TiMo15", "space_group": "Cmmm", "share_of_atoms": 0.121, "formation_energy_eV_per_atom": -0.049, "structure_is_by_analogy": true}, {"formula": "TiMoRe2", "space_group": "Fm-3m", "share_of_atoms": 0.03, "formation_energy_eV_per_atom": -0.34, "structure_is_from": "the Materials Project"}], "energy_above_that_mixture_meV_per_atom": -20}, "structure": {"cell": {"a": 3.117, "b": 13.436, "c": 4.372}, "sites": [["Ti", "4c", 0, 0.0798, 0.25], ["Mo", "4c", 0, 0.7546, 0.25], ["Re", "4c", 0, 0.414, 0.25]], "relaxed_in": "r²SCAN", "before_relaxation": {"source": "a guess, made by putting other elements into another crystal's structure, and relaxing or resizing it with learned potentials", "space_group": "Cmcm", "cell": {"a": 3.132, "b": 13.453, "c": 4.395}, "sites": [["Ti", "4c", 0, 0.0807, 0.25], ["Mo", "4c", 0, 0.7552, 0.25], ["Re", "4c", 0, 0.4134, 0.25]]}}, "notes_on_the_results": {"notes": ["The relaxed crystal is itself among the listed phases, one built by analogy with a form of TiWRe.", "No lower state came from starting with parallel spins."]}, "run_times": {"relaxation_and_ground_state": ["The learned potential PET-MAD, first guess at the structure, which DFT may not use (6 atoms): 11 s on 4 vCPUs (Intel Xeon).", "Our DFT code, r²SCAN single point, 5 runs (6 atoms): from 11 s (360 k-points, light settings) to 23 s (972 k-points) on 4 vCPUs (Intel Xeon), summing to 85 s.", "Our DFT code, r²SCAN relaxation (6 atoms, 450 k-points, 7 steps): 28 s on 4 vCPUs (Intel Xeon).", "Our DFT code, r²SCAN relaxation (6 atoms, 972 k-points, 5 steps): 15 s on 16 vCPUs (Intel Xeon).", "Our DFT code, r²SCAN single point with band energies (6 atoms, 560 k-points, bands at 375 k-points): 12 s on 16 vCPUs (Intel Xeon).", "Our DFT code, r²SCAN single point with density of states (6 atoms, 288 k-points, 2,304-point k-mesh for the density of states): 16 s on 4 vCPUs (Intel Xeon).", "Our DFT code, r²SCAN+SOC single point with density of states (6 atoms, 288 k-points, 2,304-point k-mesh for the density of states): 20 s on 16 vCPUs (Intel Xeon).", "Together these used 22 vCPU-minutes."]}}